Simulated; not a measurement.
{"formula": "AgIn5Ga", "space_group": "C2/c", "property": "plasma frequency and Fermi velocity", "method": {"name": "r²SCAN", "program": "The DFT code and BoltzTraP2 26.3.1", "known_error": "In our tests on 28 metals, its plasma frequencies missed the measured ones by 13% in the median and were mostly too high, most of all in the magnets Fe and FeSn, at 1.7 and 2.6 times the measured."}, "notes": ["BoltzTraP2 interpolated the bands from 10858 irreducible k-points. The sums over the Fermi surface are at 300 K, without spin–orbit coupling. The plasma frequency is Drude's, unscreened. All electrons are taken to have one mean free path λ, which isn't calculated. Correlations that make electrons heavier are left out."], "values": {"plasma_frequency_eV": 6.07, "rms_fermi_velocity_1e5_m_per_s": 9.41, "resistivity_times_mean_free_path_1e-16_ohm_m2": 13.3, "lowest_plasma_frequency_eV": 5.85, "highest_plasma_frequency_eV": 6.42, "resistivity_times_mean_free_path_along_best_axis_1e-16_ohm_m2": 12.2, "resistivity_times_mean_free_path_along_worst_axis_1e-16_ohm_m2": 14.0}, "structure": {"cell": {"a": 15.611, "b": 7.238, "c": 6.104, "beta": 103.06}, "sites": [["Ag", "4e", 0, 0.2334, 0.25], ["In", "4e", 0, 0.8399, 0.25], ["In", "8f", 0.1103, 0.4887, 0.5746], ["In", "8f", 0.1798, 0.1068, 0.3674], ["Ga", "4c", 0.25, 0.25, 0]], "relaxed_in": "r²SCAN", "starting_structure": "a calculated one from the Alexandria database"}, "ground_state": {"method": "r²SCAN", "program": "dft", "energy_above_hull_meV_per_atom": 65, "magnetic_order": "none"}, "notes_on_the_results": {"notes": ["The plasma frequency is 6.42 eV at 28° from c, 5.92 at 18° from [101] and 5.85 along b, with a root mean square of 6.07. On their own k-mesh, these sums have 0.38 states per eV and atom at the Fermi level.", "The resistivity times λ is 12.2 × 10⁻¹⁶ Ω m² at 28° from c and 14.0 across that direction, with a harmonic mean of 13.3."]}, "run_times": {"this_property": ["r²SCAN single point with band energies, 20 runs (14 atoms, 147 k-points): from 15 s (bands at 184 k-points) to 2.2 min (bands at 1,357 k-points) on 16 vCPUs, summing to 25 min.", "BoltzTraP2, band interpolation and Boltzmann transport, 4 runs (14 atoms): from 6 s (8 bands, 66 irreducible k-points) to 15 s (9 bands, 1,400 irreducible k-points) on 4 vCPUs (AMD EPYC), summing to 40 s.", "BoltzTraP2, band interpolation and Boltzmann transport, 2 runs (14 atoms, 9 bands): 45 s (3,883 irreducible k-points) and 7.1 min (10,858 irreducible k-points) on 32 vCPUs.", "Together these used 11 vCPU-hours."]}}